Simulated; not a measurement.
{"formula": "Mo3Cr3Ge2", "space_group": "Pmm2", "property": "a calculation that gave no result", "of": {"calculation": "magnetocrystalline anisotropy", "settings": {"functional": "r2SCAN", "self-consistent": false}}, "method": {"name": "magnetocrystalline anisotropy, for the crystal as relaxed in r²SCAN", "program": "dft"}, "notes": ["The remaining notes are on the crystal's structure and ground state.", "r²SCAN puts the magnetic metals Cr, Fe and Co too low in energy beside many of their compounds, so one that has been made can seem unstable, most of all where that element is among its competing phases.", "r²SCAN can give a metal moments that are too large, or that the real one lacks, and can choose the wrong order."], "caution": "The crystal's structure or ground state is in some doubt; see the notes after the results.", "structure": {"cell": {"a": 4.759, "b": 4.916, "c": 4.811}, "sites": [["Mo", "1a", 0, 0, 0], ["Mo", "2h", 0.5, 0.2514, 0.2447], ["Cr", "1a", 0, 0, 0.5056], ["Cr", "2f", 0.248, 0.5, 0.7485], ["Ge", "1b", 0, 0.5, 0.2526], ["Ge", "1c", 0.5, 0, 0.7388]], "relaxed_in": "r²SCAN", "starting_structure": "a calculated one from the Open Quantum Materials Database"}, "ground_state": {"method": "r²SCAN", "program": "dft", "energy_above_hull_meV_per_atom": 75, "magnetic_order": "ferrimagnetic", "kind_of_order_is_decided_in_this_method": false}, "notes_on_the_results": {"notes": ["The anisotropy is not settled, since the spins' response to spin–orbit coupling comes out unstable. An unstable response may be the method's fault, or the calculated collinear order may be no minimum.", "The remaining notes are on the crystal's structure and ground state.", "The magnetic order is undecided, since most of the net moment is that of Cr spins, alone or in chains or layers, on which the other spins' couplings largely cancel, and no order was obtained that differs only in that these alternate.", "In its magnetic order, a distortion shifts atoms by up to 0.02 Å, which is averaged out in the structure that is given."]}, "run_times": {"this_calculation": ["r²SCAN single point with force-theorem magnetic anisotropy, stopped by an error, 3 runs (8 atoms, 384 k-points, spin-polarised): 86 s to 2.2 min each on 16 vCPUs, summing to 5.8 min."]}}